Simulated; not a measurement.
{"material": "amorphous SiO₂/largely crystalline HfO₂ with an oxide layer of 75% Be and 25% Li", "family": "dipole layers between amorphous silica and largely crystalline hafnia", "design": {"dopant": "Li", "codopant": "Be", "share": 75}, "added_cations_1e14_per_cm2": {"Be": 5.44, "Li": 1.81}, "method": "Learned potentials made this structure. NEP89 quenched the two films, and PET-MAD relaxed them, and then, with every mass set to 25 u, melted the middle of the stack at 5000 K, held it at 3200 K for 4.5 ps, cooled it to 1400 K in 9 ps and then to 100 K, and relaxed it. r²SCAN at 500 eV (PAW, Γ point, dipole correction) then relaxed it for up to 12 steps, towards 0.12 eV/Å. Atoms tagged 0 stayed where the potentials put them, and those tagged 2 moved as one body. The undoped stacks' and crystalline oxides' values were calculated beforehand in the DFT code, with the same PAW files. A threshold shift is the vacuum step of a blank, which is the same stack with a layer of HfO₂, less this stack's.", "check_against_measurements": "This method missed its check: for six elements, differences between mean shifts were 0.32 V off, where 0.25 was allowed and predicting no change gives 0.44. That supports a large change's direction, and not its size. The other quantities are unchecked. No measured shift was compared for Be. No measured shift was compared for Li.", "limits": "There is no silicon channel, gate metal or fixed charge, and the layer was put at the interface by hand. The potentials have no explicit long-range electrostatics. PET-MAD's energies favour large dipoles more than r²SCAN's do, so it probably exaggerates differences between layers. The slab's free faces can set its gap. The melt's height is fixed by an assumed volume for each oxide, which the added thickness mostly repeats.", "note": "This is one small glass. Its step scatters from glass to glass by 0.6 to 1.2 V, depending on the layer, so only the mean of many is a prediction. A state's shares are as the DFT code divides it among the atoms, and another division would give other shares.", "zero_of_the_shifts": "The blank only adds HfO₂ to HfO₂, which should shift nothing, yet its vacuum step lies 0.26 ± 0.05 V from that of the stack with no layer, for an unknown cause. So the zero of these shifts is unsure by about that much, and those from the blank were mostly more negative than the measured ones. This layer's mean shift is negative from the blank and positive from the stack with no layer, so the calculation doesn't show which way it moves a threshold.", "threshold_shift_of_all_cells_V": {"mean": -0.21, "standard_error": 0.079, "cells": 128, "mean_from_the_stack_with_no_layer": 0.055}, "r2SCAN": {"vacuum_step_hafnia_less_silica_eV": -1.701, "slab_gap_eV": 3.941, "highest_filled_state_shares": {"O": 0.94, "Si": 0.03, "Hf": 0.0, "Li": 0.02, "Be": 0.01}, "lowest_empty_state_shares": {"O": 0.34, "Si": 0.0, "Hf": 0.63, "Li": 0.0, "Be": 0.02}, "threshold_shift_V": 0.074, "largest_force_left_eV_per_angstrom": 0.078, "dopants": {"Be": {"effective_coordination_number": 3.01, "oxygen_bond_angstrom": 1.547, "share_of_its_oxygens_on_Si": 0.56, "share_of_its_oxygens_on_Hf": 0.56}, "Li": {"effective_coordination_number": 2.92, "oxygen_bond_angstrom": 1.893, "share_of_its_oxygens_on_Si": 1.0, "share_of_its_oxygens_on_Hf": 0.2}}, "Si_O_Si_bridges": 41, "oxygens_on_one_Si": 14, "O_O_bonds": 0}, "structure_from_the_learned_potentials": {"cell_angstrom": [10.5, 10.5, 28.0], "elements": "O O O Si O Si Si Si O O O O O O Si O Si Si O O O O O O Si O Si O O Si Si Si O Si O O O Si Si O O O O O O O O Si O O O Si O Si O O O O O O Si O Si O Si O Si O Si O Si O O O O O O O Hf O O O O O O Hf Hf Hf O Hf O Hf O O Hf O O O O O O O O O O Hf O O Hf O O O O Hf O Hf Hf O O O O Hf O Hf O O Hf O O O Hf Hf O O Hf Hf Hf Hf O Hf Hf O O Hf Li O Be O O O Be Li O Be Be O Be O Be", "tags": "101000111111111001111000110001010101111100111011101011100000001001110000112112112122122211111222121211211222112211112222212112211111212222212221111111111111111", "positions_angstrom": [[3.332, 7.734, 10.09], [4.009, 0.845, 5.997], [2.314, 9.683, 11.398], [4.506, 9.771, 6.112], [3.148, 3.468, 6.464], [2.521, 4.906, 7.061], [3.378, 4.882, 10.037], [8.332, 3.062, 9.278], [4.561, 0.58, 13.212], [8.116, 5.969, 13.878], [9.443, 2.345, 13.282], [8.066, 0.757, 11.396], [9.923, 4.476, 15.062], [5.304, 7.678, 11.9], [1.658, 0.222, 12.428], [4.399, 2.02, 8.357], [7.486, 9.611, 6.304], [5.128, 2.529, 9.681], [0.091, 0.216, 12.504], [2.466, 1.545, 11.943], [7.835, 6.451, 16.436], [7.993, 0.663, 6.162], [10.472, 0.589, 6.547], [8.596, 8.468, 5.889], [4.054, 1.746, 12.205], [4.686, 5.607, 10.62], [9.773, 7.464, 6.445], [3.448, 8.718, 5.401], [9.188, 4.302, 8.574], [2.089, 8.162, 11.016], [3.411, 1.947, 7.06], [6.992, 6.176, 15.051], [0.634, 7.739, 5.556], [8.252, 2.238, 12.11], [2.069, 1.305, 7.718], [2.062, 7.342, 12.412], [0.12, 5.596, 12.881], [7.602, 9.737, 11.034], [9.728, 5.924, 14.23], [4.057, 3.124, 13.117], [2.666, 6.396, 6.353], [0.243, 10.16, 8.942], [6.908, 2.509, 12.89], [3.856, 3.381, 10.266], [6.649, 3.04, 9.293], [9.349, 5.873, 6.372], [6.237, 9.738, 10.078], [1.697, 5.776, 12.457], [8.767, 8.928, 10.207], [8.902, 1.745, 8.44], [5.127, 1.545, 10.981], [9.834, 4.478, 7.086], [2.046, 5.148, 10.969], [2.831, 3.658, 14.117], [8.734, 3.152, 10.843], [1.863, 9.152, 7.241], [10.144, 7.732, 8.022], [6.03, 9.548, 5.531], [9.42, 3.087, 6.281], [0.948, 4.583, 7.235], [9.185, 1.55, 6.84], [3.348, 5.159, 8.418], [4.838, 7.195, 10.475], [7.209, 9.273, 7.866], [2.166, 7.961, 6.127], [3.478, 3.581, 15.592], [10.134, 8.7, 9.359], [7.239, 9.184, 12.524], [1.078, 0.036, 7.602], [4.611, 9.432, 7.71], [5.838, 8.989, 8.664], [5.655, 7.423, 9.053], [3.121, 4.281, 18.166], [2.64, 5.205, 13.639], [1.738, 4.27, 22.547], [5.697, 2.4, 16.943], [0.682, 7.914, 18.756], [4.177, 0.761, 22.597], [9.899, 0.84, 17.206], [3.13, 7.536, 19.131], [1.774, 2.524, 20.59], [10.128, 7.259, 15.031], [1.737, 0.77, 22.543], [6.99, 7.765, 22.548], [8.421, 0.833, 18.74], [5.615, 4.265, 21.074], [0.367, 4.267, 21.071], [8.283, 6.014, 22.171], [0.646, 4.176, 18.952], [7.219, 2.52, 18.413], [8.326, 4.42, 18.402], [1.964, 6.049, 18.361], [5.212, 6.436, 17.292], [4.18, 4.263, 22.598], [5.615, 0.763, 21.074], [9.428, 0.766, 22.599], [4.217, 9.801, 15.396], [1.776, 9.515, 20.589], [8.481, 7.627, 18.572], [9.431, 4.265, 22.597], [8.981, 9.558, 17.035], [4.059, 9.012, 17.651], [9.746, 2.518, 20.781], [0.71, 0.702, 18.884], [0.261, 5.93, 17.226], [8.281, 9.513, 22.173], [9.751, 9.518, 20.784], [4.498, 2.513, 20.784], [7.481, 9.501, 18.507], [2.117, 10.294, 14.008], [7.025, 6.016, 20.588], [9.749, 6.016, 20.778], [1.125, 9.466, 16.667], [4.796, 4.287, 16.889], [6.037, 4.869, 15.291], [9.913, 4.102, 17.177], [8.28, 2.515, 22.174], [4.5, 9.512, 20.781], [7.026, 9.51, 20.59], [6.99, 4.267, 22.544], [1.739, 7.764, 22.541], [4.938, 0.425, 17.099], [1.776, 6.012, 20.585], [9.937, 7.801, 16.995], [5.96, 7.864, 19.056], [4.5, 6.013, 20.781], [0.364, 0.769, 21.074], [5.88, 0.72, 18.922], [3.144, 0.899, 18.027], [5.864, 4.279, 18.786], [2.146, 9.403, 18.479], [2.004, 2.536, 18.512], [9.431, 7.764, 22.594], [8.645, 2.438, 16.874], [0.367, 7.764, 21.069], [5.618, 7.763, 21.074], [3.031, 6.012, 22.17], [3.03, 2.515, 22.172], [4.18, 7.762, 22.598], [7.094, 6.141, 18.413], [3.031, 9.512, 22.172], [7.023, 2.514, 20.591], [6.987, 0.764, 22.544], [4.36, 7.844, 15.947], [6.416, 0.617, 12.968], [6.388, 9.611, 16.875], [6.252, 8.1, 12.956], [1.406, 2.95, 14.025], [5.987, 7.419, 14.54], [10.328, 0.562, 15.16], [4.52, 7.727, 18.5], [5.871, 3.689, 13.71], [0.736, 2.532, 16.988], [10.042, 0.954, 13.704], [10.442, 3.321, 14.038], [0.673, 7.91, 10.307], [3.652, 10.38, 14.154], [2.797, 6.831, 16.512], [1.081, 10.168, 15.232]]}, "structure_after_r2SCAN": {"cell_angstrom": [10.5, 10.5, 28.0], "elements": "O O O Si O Si Si Si O O O O O O Si O Si Si O O O O O O Si O Si O O Si Si Si O Si O O O Si Si O O O O O O O O Si O O O Si O Si O O O O O O Si O Si O Si O Si O Si O Si O O O O O O O Hf O O O O O O Hf Hf Hf O Hf O Hf O O Hf O O O O O O O O O O Hf O O Hf O O O O Hf O Hf Hf O O O O Hf O Hf O O Hf O O O Hf Hf O O Hf Hf Hf Hf O Hf Hf O O Hf Li O Be O O O Be Li O Be Be O Be O Be", "tags": "101000111111111001111000110001010101111100111011101011100000001001110000112112112122122211111222121211211222112211112222212112211111212222212221111111111111111", "positions_angstrom": [[3.329, 7.529, 10.012], [4.009, 0.845, 5.997], [2.535, 9.598, 11.194], [4.506, 9.771, 6.112], [3.148, 3.468, 6.464], [2.521, 4.906, 7.061], [3.49, 4.854, 10.006], [8.348, 3.068, 9.255], [4.773, 0.548, 13.1], [8.338, 5.831, 13.654], [9.674, 2.214, 13.133], [8.208, 0.672, 11.333], [10.116, 4.333, 14.893], [5.268, 7.699, 11.878], [1.894, 0.132, 12.236], [4.399, 2.02, 8.357], [7.486, 9.611, 6.304], [5.217, 2.544, 9.609], [0.327, 0.112, 12.297], [2.692, 1.464, 11.79], [8.104, 6.273, 16.204], [7.993, 0.663, 6.162], [10.472, 0.589, 6.547], [8.596, 8.468, 5.889], [4.267, 1.705, 12.091], [4.822, 5.55, 10.594], [9.773, 7.464, 6.445], [3.448, 8.718, 5.401], [9.188, 4.302, 8.574], [2.142, 8.081, 10.939], [3.411, 1.947, 7.06], [7.24, 6.019, 14.841], [0.634, 7.739, 5.556], [8.389, 2.132, 12.069], [2.069, 1.305, 7.718], [2.123, 7.305, 12.365], [0.299, 5.416, 12.73], [7.649, 9.687, 10.984], [9.927, 5.771, 14.061], [4.254, 3.091, 12.976], [2.666, 6.396, 6.353], [0.243, 10.16, 8.942], [7.106, 2.337, 12.958], [3.961, 3.359, 10.252], [6.688, 3.113, 9.175], [9.349, 5.873, 6.372], [6.261, 9.721, 10.077], [1.862, 5.715, 12.393], [8.772, 8.845, 10.162], [8.902, 1.745, 8.44], [5.348, 1.558, 10.884], [9.834, 4.478, 7.086], [2.168, 5.096, 10.921], [3.042, 3.6, 13.987], [8.725, 3.123, 10.824], [1.863, 9.152, 7.241], [10.144, 7.732, 8.022], [6.03, 9.548, 5.531], [9.42, 3.087, 6.281], [0.948, 4.583, 7.235], [9.185, 1.55, 6.84], [3.348, 5.159, 8.418], [4.863, 7.144, 10.455], [7.209, 9.273, 7.866], [2.166, 7.961, 6.127], [3.718, 3.471, 15.447], [10.158, 8.688, 9.348], [7.321, 9.113, 12.473], [1.078, 0.036, 7.602], [4.611, 9.432, 7.71], [5.838, 8.989, 8.664], [5.655, 7.423, 9.053], [3.499, 4.091, 17.995], [2.843, 5.167, 13.559], [2.167, 4.068, 22.301], [6.031, 2.22, 16.709], [1.073, 7.723, 18.533], [4.606, 0.559, 22.351], [10.259, 0.655, 16.99], [3.514, 7.343, 18.893], [2.202, 2.321, 20.345], [10.388, 7.097, 14.83], [2.166, 0.568, 22.298], [7.418, 7.562, 22.302], [8.798, 0.647, 18.512], [6.043, 4.062, 20.828], [0.795, 4.065, 20.826], [8.711, 5.811, 21.926], [1.03, 3.973, 18.72], [7.587, 2.326, 18.16], [8.692, 4.235, 18.172], [2.331, 5.857, 18.14], [5.506, 6.25, 17.086], [4.608, 4.061, 22.352], [6.043, 0.56, 20.829], [9.856, 0.564, 22.354], [4.509, 9.605, 15.154], [2.204, 9.313, 20.344], [8.855, 7.422, 18.332], [9.859, 4.063, 22.351], [9.358, 9.367, 16.835], [4.46, 8.819, 17.422], [10.174, 2.316, 20.536], [1.105, 0.501, 18.653], [0.608, 5.738, 17.017], [8.71, 9.311, 21.927], [10.18, 9.316, 20.538], [4.926, 2.311, 20.538], [7.845, 9.315, 18.248], [2.367, 10.148, 13.793], [7.453, 5.813, 20.342], [10.178, 5.813, 20.532], [1.479, 9.294, 16.433], [5.128, 4.101, 16.69], [6.296, 4.713, 15.073], [10.268, 3.914, 16.967], [8.708, 2.313, 21.929], [4.928, 9.31, 20.536], [7.454, 9.307, 20.345], [7.418, 4.065, 22.298], [2.168, 7.562, 22.295], [5.306, 0.239, 16.842], [2.204, 5.81, 20.339], [10.312, 7.618, 16.795], [6.345, 7.681, 18.805], [4.928, 5.811, 20.536], [0.792, 0.566, 20.828], [6.266, 0.512, 18.668], [3.522, 0.698, 17.789], [6.246, 4.086, 18.552], [2.541, 9.207, 18.24], [2.381, 2.338, 18.263], [9.86, 7.561, 22.348], [8.999, 2.248, 16.648], [0.795, 7.562, 20.823], [6.046, 7.56, 20.829], [3.459, 5.81, 21.924], [3.458, 2.312, 21.927], [4.608, 7.56, 22.352], [7.449, 5.953, 18.172], [3.459, 9.309, 21.926], [7.452, 2.311, 20.346], [7.415, 0.562, 22.298], [4.616, 7.66, 15.723], [6.63, 0.486, 13.058], [6.776, 9.467, 16.599], [6.349, 8.014, 12.858], [1.629, 2.882, 13.861], [6.23, 7.249, 14.356], [10.604, 0.376, 14.942], [4.905, 7.5, 18.246], [6.042, 3.603, 13.54], [1.09, 2.341, 16.764], [10.278, 0.813, 13.511], [10.658, 3.21, 13.854], [0.697, 7.898, 10.292], [3.89, 10.229, 13.959], [3.069, 6.659, 16.307], [1.355, 9.982, 15.002]]}, "run_times": ["melt and quench of 2 cells with the learned potential PET-MAD, 64 runs (159 atoms): 2,230 to 5,603 s each on 4 vCPUs (AMD EPYC, Intel Xeon).", "r²SCAN relaxation, 128 runs (159 atoms): 107 to 1,411 s each on 16 vCPUs (AMD EPYC, Intel Xeon).", "HSE06 single point, 4 runs (159 atoms): 487 to 757 s each on 16 vCPUs (AMD EPYC, Intel Xeon)."]}